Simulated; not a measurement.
{"formula": "Y6FeSb2", "space_group": "P-62m", "property": "surface energy and work function", "of": {"face": "(1 0 -1 0)", "termination": "Y, with Sb at 0.51 Å and Y at 1.19 Å beneath it as cut"}, "method": {"name": "r²SCAN+rVV10 on a slab", "program": "dft", "known_error": "In our r²SCAN tests on four faces of Fe and Ni, work functions were 0.25 to 1.0 eV too low, and Fe's mean surface energy matched measurement; other magnets' are untested."}, "notes": ["The slab was started in the crystal's magnetic order, and no other was tried at the face.", "The surface stress is rough: in our test on one face of a metal, it went from 0.8 to 1.9 N/m with the mesh and the thickness.", "The moments are sizes, for each element's outermost atoms, however deep those lie. Each is within a sphere whose radius is about 0.4 of its atom's shortest bond, so a change in that bond at the face changes the value by that alone.", "The cut breaks 17.5 Y–Sb (3.21 to 3.26 Å) and 11.6 Y–Y (3.61 Å) bonds per nm², for the two new faces together.", "The slab is bare and stoichiometric. A learned potential (PET-OMat) chose its cut and starting positions, from which r²SCAN+rVV10 relaxed it. A reconstruction may have been missed, and no other thickness was tried.", "The values leave out spin–orbit coupling.", "The remaining notes are on the crystal's structure and ground state.", "r²SCAN puts the magnetic metals Cr, Fe and Co too low in energy beside many of their compounds, so one that has been made can seem unstable, most of all where that element is among its competing phases.", "r²SCAN+rVV10 can give a metal moments that are too large, or that the real one lacks, and can choose the wrong order."], "caution": "The crystal's structure or ground state is in some doubt; see the notes after the results.", "structure": {"cell": {"a": 8.225, "c": 4.175}, "sites": [["Y", "3f", 0.4041, 0, 0], ["Y", "3g", 0.7615, 0, 0.5], ["Fe", "1a", 0, 0, 0], ["Sb", "2d", "1/3", "2/3", 0.5]], "relaxed_in": "r²SCAN+rVV10", "starting_structure": "a measured one from the Crystallography Open Database", "slab": {"atoms": 36, "thickness_A": 28.5, "surface_cell": {"a": 4.18, "b": 8.22, "gamma": 90.0}}}, "values": {"surface_energy_J_per_m2": 1.03, "work_function_eV": 3.12, "tensile_surface_stress_averaged_over_directions_N_per_m": 0.1, "outer_atoms_move_out_from_slab_middle_A": {"Y": -0.21}, "moment_within_spheres_of_topmost_atoms_μB": {"Fe": 2.67}, "their_moment_within_spheres_in_the_crystal_μB": {"Fe": 2.72}}, "ground_state": {"method": "r²SCAN+rVV10", "program": "dft", "energy_above_hull_meV_per_atom": 27, "magnetic_order": "antiferromagnetic"}, "notes_on_the_results": {"notes": ["Another cut of this face gives 1.04 J/m².", "The remaining notes are on the crystal's structure and ground state.", "In its magnetic order, a distortion shifts atoms by up to 0.06 Å, which is averaged out in the structure that is given."]}, "run_times": {"this_property": ["The learned potential PET-OMat, first guess at the structure, which DFT may not use (36 atoms): 11 s on 4 vCPUs (AMD EPYC).", "The learned potential PET-OMat, screening and relaxations of candidate slabs, 5 runs: from 10 s (at most 96 atoms) to 3.4 min (at most 112 atoms, 3 faces) on 16 vCPUs (AMD EPYC), summing to 8.2 min.", "r²SCAN+rVV10 relaxation in a fixed cell, 2 runs (36 atoms, 45 k-points, spin-polarised, cell with vacuum, 5 steps): 5.9 to 6.2 min each on 16 vCPUs (AMD EPYC).", "r²SCAN+rVV10 relaxation in a fixed cell (72 atoms, 18 k-points, spin-polarised, cell with vacuum, 8 steps): 25 min on 32 vCPUs (AMD EPYC).", "r²SCAN+rVV10 single point, 4 runs (36 atoms, spin-polarised): from 5.3 min to 8.5 min (both of those: 91 k-points, cell with vacuum) on 16 vCPUs (AMD EPYC), summing to 28 min.", "r²SCAN+rVV10 single point (72 atoms, 26 k-points, spin-polarised, cell with vacuum): 13 min on 32 vCPUs (AMD EPYC).", "r²SCAN+rVV10 relaxation in a fixed cell (108 atoms, 10 k-points, spin-polarised, cell with vacuum, 10 steps): 29 min on 32 vCPUs (AMD EPYC).", "r²SCAN+rVV10 single point (108 atoms, 14 k-points, spin-polarised, cell with vacuum): 17 min on 32 vCPUs (AMD EPYC).", "r²SCAN+rVV10 single point (36 atoms, 224 k-points, spin-polarised): 5.8 min on 16 vCPUs (AMD EPYC).", "Together these used 59 vCPU-hours.", "These runs were for 4 cuts of its faces together."]}}